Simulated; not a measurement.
{"material": "amorphous Sn₅₃Zn₄₀Ge₇ oxide", "family": "amorphous oxide semiconductors", "design": {"base": "Sn", "second": "Zn", "second_percent": 40, "third": "Ge", "third_percent": 7, "fourth": null, "fourth_percent": 0}, "nominal_atomic_percent": {"Ge": 2.69, "O": 61.54, "Sn": 20.38, "Zn": 15.38}, "method": "One cell of this glass, which learned potentials quenched from the melt and DFT then relaxed. One cell's values scatter about the glass's. Springs kept the hot anions from pairing. So fast a quench leaves more disorder than a real glass has, and the composition may really crystallise or unmix. VASP then calculated the cells in r²SCAN+rVV10 at one k-point, without spin. A cell counts as relaxed if no force is over 0.15 eV/Å. A learned potential proposes how the ions follow a strain or a field, and directions in which it slides are pinned. That can leave one cell's modulus a fifth too high. The moduli are Voigt's averages, an upper bound. Neighbours are counted within 1.32 times the cation's usual distance to its three nearest anions, and their means are over the cations. The mean bond length averages each kind of bond's median. The formation energy is from the elements' crystals and molecules, whose runs had their own cutoff and k-meshes, with no correction. The electrons' responses are plain r²SCAN's. ε∞ is from our DFT code, by perturbation theory on a 3×3×3 mesh, with the cells as VASP had relaxed them. The ions' part of κ is VASP's, with Born charges from a finite field at one k-point. The spectrum is VASP's, of independent electrons on a 3×3×3 mesh, with the empty bands raised by HSE06's shift. Tauc's line is fitted where α is 30,000 to 200,000 per cm, and no gap is given where it ends well below the cells' lowest transitions. The index is at 633 nm, from our DFT code's ε∞, with that spectrum's dispersion.", "check_against_measurements": {"summary": "Against measurements on dense films and bulk glasses of oxides and oxynitrides, this method's mean error, and its root-mean-square error in a change, were: density 1% low and 5% (45 cases); Young's modulus 18% low and 21% (29 cases); index 1% high and 3% (34 cases); dielectric constant κ 3% low and 37% (76 cases); Tauc gap 13% low and 23% (31 cases, and 1 with no value). Over amorphous materials of all sorts, they were 1% high and 2% for 50 bond lengths, and 1% high and 13% for 53 coordination numbers. No formation energy or thermal conductivity was compared. Those cases had ε∞ from VASP's finite field at one k-point, so the index and κ with our DFT code's ε∞ haven't been compared with measurements.", "properties": {"density": {"bar": "met", "least_change_taken_as_resolved": "12%"}, "Young's modulus": {"bar": "missed, with an error in a change of 21% (23% among films), against a bar of 11% and 64% for predicting no change", "least_change_taken_as_resolved": "26%"}, "refractive index": {"bar": "missed, with an error in a change of 4.1% among films, against a bar of 3.5% and 19% for predicting no change", "least_change_taken_as_resolved": "7%"}, "dielectric constant κ": {"bar": "missed, with an error in a change of 37% (45% among films), against a bar of 15% and 90% for predicting no change", "least_change_taken_as_resolved": "57%"}, "mean bond length": {"bar": "missed, with an error in a change of 2.7% among films, against a bar of 2% and 22% for predicting no change", "least_change_taken_as_resolved": "4%"}, "mean coordination number": {"bar": "missed, with an error in a change of 13% (15% among films), against a bar of 10% and 69% for predicting no change", "least_change_taken_as_resolved": "17%"}}}, "atoms_in_the_cell": {"Ge": 3, "O": 61, "Sn": 20, "Zn": 15}, "density_g_per_cm3": 6.141, "youngs_modulus_gpa": 121.767, "mean_coordination": 5.158, "mean_bond_length_angstrom": 2.028, "formation_energy_ev_per_atom": -1.699, "static_dielectric_constant": 13.475, "refractive_index": 2.103, "bulk_modulus_gpa": 113.813, "shear_modulus_gpa": 46.065, "electronic_dielectric_constant": 4.197, "hse06_gap_between_levels_at_gamma_ev": 2.305, "failures": [], "structure_from_the_learned_potential": {"cubic_cell_side_angstrom": 10.73, "positions_angstrom": {"Ge": [[8.069, 0.991, 6.263], [4.905, 4.808, 4.75], [4.562, 5.322, 9.405]], "O": [[5.826, 6.387, 10.334], [7.859, 10.162, 7.156], [9.287, 5.147, 5.757], [0.734, 3.277, 0.691], [5.544, 3.887, 1.502], [1.156, 9.113, 1.599], [4.427, 6.744, 8.328], [0.12, 5.222, 9.52], [1.518, 2.431, 9.081], [8.855, 10.188, 2.055], [3.296, 1.088, 3.744], [8.027, 5.037, 8.079], [9.841, 3.139, 8.361], [9.803, 1.246, 6.583], [4.756, 8.358, 5.115], [3.153, 7.058, 2.13], [4.88, 2.569, 6.995], [2.465, 8.184, 7.031], [5.902, 0.413, 5.944], [3.165, 4.52, 8.456], [8.062, 3.574, 0.013], [0.385, 10.655, 4.124], [5.144, 5.904, 3.397], [8.254, 0.3, 4.566], [2.074, 2.533, 6.021], [6.552, 8.336, 2.676], [9.466, 0.961, 10.114], [9.67, 7.863, 2.903], [7.821, 8.245, 5.107], [7.289, 1.856, 7.924], [5.77, 4.074, 9.066], [9.847, 7.143, 8.208], [7.965, 5.155, 3.546], [0.221, 3.189, 4.226], [3.713, 1.267, 0.781], [5.952, 0.949, 2.12], [0.718, 6.326, 0.964], [2.893, 3.654, 2.468], [7.711, 2.72, 5.643], [6.632, 9.045, 0.08], [3.405, 5.547, 0.024], [1.128, 10.709, 7.331], [3.97, 9.587, 2.214], [6.213, 5.165, 5.892], [0.959, 6.151, 4.204], [7.001, 7.742, 7.652], [8.175, 6.136, 0.855], [1.078, 5.693, 6.747], [3.392, 5.121, 5.527], [1.021, 0.939, 1.778], [8.438, 2.762, 2.675], [5.125, 3.136, 4.188], [9.523, 8.621, 0.023], [4.019, 9.143, 10.117], [10.244, 8.592, 5.828], [3.518, 0.752, 8.331], [1.096, 10.657, 9.917], [6.025, 0.804, 9.943], [5.099, 9.489, 7.821], [1.726, 7.981, 9.598], [2.025, 8.537, 4.055]], "Sn": [[1.021, 7.332, 2.617], [6.271, 9.042, 6.162], [10.023, 5.094, 7.642], [10.7, 7.171, 10.008], [5.734, 8.091, 9.193], [6.711, 3.751, 7.269], [2.109, 10.353, 2.995], [7.451, 4.37, 1.788], [9.039, 3.664, 4.411], [2.959, 2.678, 7.763], [4.685, 7.939, 3.218], [5.102, 10.452, 0.691], [5.512, 0.737, 8.006], [2.393, 9.637, 8.518], [10.695, 1.25, 8.449], [8.039, 8.127, 1.42], [1.164, 7.557, 5.692], [10.46, 10.388, 0.72], [9.421, 9.43, 4.175], [4.42, 2.336, 2.368]], "Zn": [[7.795, 6.342, 5.104], [9.955, 3.53, 10.312], [8.851, 8.447, 7.273], [1.697, 4.721, 10.678], [4.473, 1.557, 5.217], [3.015, 6.156, 7.207], [1.569, 4.378, 5.141], [1.044, 2.871, 2.523], [7.433, 5.362, 9.841], [7.669, 1.802, 9.981], [7.733, 0.956, 2.774], [0.803, 1.096, 5.582], [3.962, 5.194, 1.888], [2.997, 7.682, 0.297], [1.966, 1.647, 0.096]]}}, "structure_relaxed_by_dft": {"cubic_cell_side_angstrom": 10.715, "positions_angstrom": {"Ge": [[8.039, 0.998, 6.246], [4.907, 4.802, 4.747], [4.563, 5.303, 9.406]], "O": [[5.823, 6.38, 10.333], [7.871, 10.139, 7.147], [9.275, 5.152, 5.752], [0.725, 3.26, 0.684], [5.52, 3.885, 1.493], [1.147, 9.091, 1.6], [4.438, 6.722, 8.314], [0.114, 5.204, 9.511], [1.514, 2.416, 9.057], [8.834, 10.175, 2.038], [3.304, 1.077, 3.748], [8.025, 5.036, 8.075], [9.829, 3.135, 8.336], [9.781, 1.25, 6.561], [4.753, 8.349, 5.122], [3.135, 7.045, 2.135], [4.875, 2.565, 6.982], [2.468, 8.178, 7.026], [5.936, 0.422, 5.938], [3.167, 4.497, 8.456], [8.042, 3.57, 0.023], [0.381, 10.617, 4.12], [5.145, 5.905, 3.394], [8.25, 0.316, 4.548], [2.049, 2.531, 6.01], [6.49, 8.358, 2.61], [9.446, 0.944, 10.089], [9.65, 7.851, 2.89], [7.774, 8.256, 5.018], [7.286, 1.847, 7.915], [5.772, 4.05, 9.06], [9.861, 7.143, 8.199], [7.959, 5.174, 3.535], [0.213, 3.189, 4.213], [3.707, 1.263, 0.773], [5.939, 0.94, 2.122], [0.703, 6.292, 0.979], [2.881, 3.642, 2.472], [7.695, 2.737, 5.635], [6.641, 9.045, 0.045], [3.396, 5.542, 0.031], [1.103, 10.671, 7.324], [3.951, 9.574, 2.211], [6.213, 5.167, 5.892], [0.961, 6.139, 4.206], [7.013, 7.716, 7.628], [8.174, 6.141, 0.856], [1.081, 5.682, 6.741], [3.388, 5.109, 5.524], [1.018, 0.931, 1.783], [8.414, 2.773, 2.673], [5.134, 3.13, 4.175], [9.51, 8.61, 0.012], [4.014, 9.127, 10.097], [10.203, 8.555, 5.821], [3.508, 0.739, 8.303], [1.099, 10.633, 9.908], [6.002, 0.818, 9.938], [5.115, 9.479, 7.806], [1.72, 7.962, 9.593], [2.04, 8.521, 4.063]], "Sn": [[1.013, 7.315, 2.619], [6.284, 9.027, 6.152], [10.015, 5.09, 7.633], [10.684, 7.148, 10.013], [5.735, 8.071, 9.166], [6.715, 3.75, 7.264], [2.105, 10.332, 2.996], [7.425, 4.378, 1.79], [9.02, 3.673, 4.403], [2.952, 2.67, 7.739], [4.657, 7.931, 3.227], [5.101, 10.426, 0.694], [5.504, 0.741, 8.004], [2.379, 9.622, 8.523], [10.666, 1.252, 8.424], [8.021, 8.13, 1.408], [1.159, 7.551, 5.693], [10.447, 10.37, 0.717], [9.392, 9.413, 4.171], [4.412, 2.329, 2.359]], "Zn": [[7.794, 6.354, 5.104], [9.926, 3.521, 10.301], [8.872, 8.478, 7.339], [1.698, 4.698, 10.65], [4.492, 1.549, 5.203], [3.009, 6.144, 7.211], [1.571, 4.366, 5.116], [1.034, 2.858, 2.517], [7.435, 5.36, 9.834], [7.655, 1.798, 9.977], [7.725, 0.963, 2.76], [0.788, 1.089, 5.564], [3.941, 5.19, 1.898], [3.003, 7.671, 0.298], [1.964, 1.648, 0.093]]}}, "run_times": ["r²SCAN response to a field in our DFT code, 4 runs (99 to 101 atoms): 27 to 31 s each on one H100."]}